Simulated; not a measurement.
{"formula": "NiCoGaO4", "space_group": "P4_122", "property": "orbital make-up of the electronic states", "method": {"name": "r²SCAN+U (U = 2.4 eV on Ni and 2.3 eV on Co), with Löwdin's projections of the states", "program": "our DFT code", "known_error": "In our tests on eleven compounds of Cr to Ni, VASP's U, which acts on other orbitals than our DFT code's, gave the d states 1 to 9 points more of the valence edge, in one made the lowest empty state another band's, and moved the d states' centre up by up to 0.4 eV and the anion's p down by up to 0.6 in the five where those were compared, while another choice of orbitals often changes a share by 10 to 60% of itself."}, "notes": ["Our DFT code projects the states on free atoms' orbitals, made orthogonal by Löwdin's method, and our own script averages over energy, so counts and shares are approximate.", "A shell's centre is the mean energy of the middle 80% of its filled states, over all its element's atoms, and its marks are the means around their 10% and 90% points. Its count includes its share of the bonds, so a formally empty shell has one too.", "What a shell has below the lowest energy that is counted, as in the 2s bands of N, O and F, is left out, so its count can be short.", "Energies are from the valence-band top, and states are counted down to −12 eV, or −17 for Ga 4s. A shell may have gaps between its marks, so its centre is a mean and needn't be a level. Weight in a distant band can pull a mark far out, and the centre too.", "The U lowers the filled states of the shell that it acts on and raises the empty ones, so these figures depend on its size.", "The shares of the highest filled and the lowest empty state are means over any states that are degenerate with them. Those within 0.3 eV can differ, since a flatter band nearby can outweigh that state.", "The rest of the states lies in shells that aren't named, such as most elements' outer s, or in no orbital, as between the atoms. Most metals' empty p shells aren't projected on, so their neighbours' counts and shares take in part of that weight.", "The remaining notes are on the crystal's structure and ground state.", "In our tests on oxides of divalent Mn or Ni, the gap in r²SCAN with a U was mostly too narrow, by up to 1.8 eV.", "r²SCAN+U can choose the wrong magnetic order, or give one to a crystal that really has none."], "structure": {"cell": {"a": 5.779, "c": 8.102}, "sites": [["Ni", "4a", 0, 0.2489, 0], ["Co", "4b", 0.5, 0.2518, 0], ["Ga", "4c", 0.2533, 0.2533, 0.375], ["O", "8d", 0.0173, 0.264, 0.748], ["O", "8d", 0.2631, 0.486, 0.9868]], "relaxed_in": "r²SCAN+U (U = 2.4 eV on Ni and 2.3 eV on Co)", "starting_structure": "a guess, made by putting other elements into another crystal's structure, and relaxing or resizing it with learned potentials"}, "values": {"filled_shells": {"Ni 3d": {"electrons_per_atom": 8.2, "centre_eV": -2.38, "lower_mark_eV": -5.3, "upper_mark_eV": -0.7}, "Co 3d": {"electrons_per_atom": 7.1, "centre_eV": -2.57, "lower_mark_eV": -5.4, "upper_mark_eV": -1.0}, "Ga 4s": {"electrons_per_atom": 0.5, "centre_eV": -6.56, "lower_mark_eV": -7.8, "upper_mark_eV": -3.0}, "Ga 4p": {"electrons_per_atom": 0.7, "centre_eV": -4.62, "lower_mark_eV": -6.5, "upper_mark_eV": -1.6}, "O 2p": {"electrons_per_atom": 5.0, "centre_eV": -3.62, "lower_mark_eV": -6.3, "upper_mark_eV": -0.9}}, "shares_within_0.3_eV_of_the_valence_band_top_percent": {"O 2p": 62, "Ni 3d": 26, "Co 3d": 9, "Ga 4p": 1, "the rest": 2}, "shares_within_0.3_eV_of_the_conduction_band_bottom_percent": {"Co 3d": 66, "O 2p": 17, "Ga 4s": 4, "Ga 4p": 3, "Ni 3d": 2, "the rest": 8}, "shares_of_the_highest_filled_state_percent": {"O 2p": 66, "Ni 3d": 24, "Co 3d": 8, "the rest": 2}, "shares_of_the_lowest_empty_state_percent": {"Co 3d": 63, "O 2p": 14, "Ga 4s": 5, "Ga 4p": 5, "Ni 3d": 4, "the rest": 9}}, "ground_state": {"method": "r²SCAN+U", "program": "our DFT code", "energy_above_hull_meV_per_atom": 0, "magnetic_order": "antiferromagnetic"}, "run_times": {"this_property": ["Our DFT code, r²SCAN+U single point with density of states (56 atoms, 3×3×3 k-mesh, 7×7×7 k-mesh for the density of states, spin-polarised): 16 min on 16 vCPUs (AMD EPYC)."]}}